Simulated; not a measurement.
{"formula": "YbTc2O8", "space_group": "P-3m1", "property": "Bader charges", "method": {"name": "r²SCAN+rVV10, with Bader's analysis of the density", "program": "our DFT code", "known_error": "In our tests on over 100 crystals, our DFT code's and VASP's mean charges of an element differed by 0.01 e in the median, and by about 0.3 e at most, in perchlorates, where our DFT code's match a calculation with all the electrons."}, "notes": ["Sites are numbered by element in the order of the structure's list, and are given only where an element's atoms differ by 0.05 e or more.", "A Bader charge is not an oxidation state: in a salt it's usually smaller, and in an alloy it also counts how the atoms share the space.", "Our own script averages the atoms' charges, and gives any maximum of the density on a bond between two like atoms of a non-metal or metalloid to those atoms.", "Electrons between the atoms, as in an electride, count as an atom's unless the density has a maximum there.", "The values leave out spin–orbit coupling.", "The remaining notes are on the crystal's structure and ground state.", "r²SCAN binds trivalent Yb too weakly, by about 0.6 eV for each Yb atom beyond its usual error, and divalent YbCl₂ by 0.4, in our tests against measurement. It also puts Yb's filled 4f levels too high, which narrows the gap of a compound of divalent Yb or closes it.", "r²SCAN+rVV10 can give a metal moments that are too large, or that the real one lacks, and can choose the wrong order."], "caution": "The crystal's structure or ground state is in some doubt; see the notes after the results.", "values": {"mean_charges_e": {"Yb": 2.04, "Tc": 2.58, "O": -0.9}, "charges_of_unlike_sites_e": {"O1": -0.78, "O2": -0.94}, "mean_basin_volumes_Å3": {"Yb": 13.6, "Tc": 10.8, "O": 16.0}}, "structure": {"cell": {"a": 6.162, "c": 4.964}, "sites": [["Yb", "1a", 0, 0, 0], ["Tc", "2d", "1/3", "2/3", 0.3467], ["O", "2d", "1/3", "2/3", 0.6878], ["O", "6i", 0.1786, 0.8214, 0.2407]], "relaxed_in": "r²SCAN+rVV10", "starting_structure": "a calculated one from the Open Quantum Materials Database"}, "ground_state": {"method": "r²SCAN+rVV10", "program": "our DFT code", "energy_above_hull_meV_per_atom": 0, "magnetic_order": "ferrimagnetic", "kind_of_order_is_decided_in_this_method": false}, "notes_on_the_results": {"notes": ["The remaining notes are on the crystal's structure and ground state.", "The crystal's relaxation began in space group P-3 with 11 atoms in the primitive cell, and ended within 0.03 Å of the higher symmetry of space group P-3m1.", "The magnetic order is undecided, since the lowest states are too close to rank with confidence.", "With an open 4f shell on Yb, the crystal may really have a gap: in our tests r²SCAN left none in NaYbS₂, to which HSE06 gave 2.2 eV.", "Spin–orbit coupling takes the ground state's density of states at the Fermi level from 0.36 to 0.54 per eV per atom. So large a change may come from a sharp peak, and is then unreliable.", "Spin–orbit coupling takes the ground state's largest spin moment from 0.39 to 0.27 μB."]}, "run_times": {"this_property": ["Our DFT code, r²SCAN+rVV10 single point with Bader charges (11 atoms, 640 k-points, spin-polarised): 4.5 min on 16 vCPUs (Intel Xeon)."]}}